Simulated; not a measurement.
{"formula": "Y3SiS2", "space_group": "Immm", "property": "orbital make-up of the electronic states", "method": {"name": "r²SCAN, with Löwdin's projections of the states", "program": "our DFT code", "known_error": "In our tests on 61 crystals, our DFT code and VASP agreed within 0.05 eV on a centre and 1 point on a share nine times in ten, but another choice of orbitals often changes a share by 10 to 60% of itself, and typically moves a centre by 0.1 eV, or by 0.3 for an early metal's d and 0.7 for a metal's p."}, "notes": ["Our DFT code projects the states on free atoms' orbitals, made orthogonal by Löwdin's method, and our own script averages over energy, so counts and shares are approximate.", "A shell's centre is the mean energy of the middle 80% of its filled states, over all its element's atoms, and its marks are the means around their 10% and 90% points. Its count includes its share of the bonds, so a formally empty shell has one too.", "Energies are from the Fermi level, and states are counted down to −17 eV. A shell may have gaps between its marks, so its centre is a mean and needn't be a level. Weight in a distant band can pull a mark far out, and the centre too.", "Densities of states are of both spins, and are converged to about 5%, except beside narrow peaks and in dips. Those at the Fermi level are averaged over about 0.1 eV, so beside a steep edge they take in its tail.", "The rest of the states lies in shells that aren't named, such as most elements' outer s, or in no orbital, as between the atoms. Most metals' empty p shells aren't projected on, so their neighbours' counts and shares take in part of that weight.", "The d shell of Y is wide enough to take in part of the neighbours' states, so its weight in the filled states and at the Fermi level can be too high."], "values": {"filled_shells": {"Y 4d": {"electrons_per_atom": 2.0, "centre_eV": null, "lower_mark_eV": null, "upper_mark_eV": -0.8}, "Si 3p": {"electrons_per_atom": 3.2, "centre_eV": -2.02, "lower_mark_eV": -3.3, "upper_mark_eV": -1.2}, "S 3p": {"electrons_per_atom": 4.7, "centre_eV": -5.02, "lower_mark_eV": -5.9, "upper_mark_eV": -4.1}}, "states_at_the_fermi_level_per_eV_per_atom": 0.26, "mean_states_per_eV_per_atom_in_ranges_from_the_fermi_level": {"−1.5 to 0 eV": 0.21, "−0.3 to 0 eV": 0.22, "0 to 0.3 eV": 0.29, "0 to 1.5 eV": 0.43}, "shares_at_the_fermi_level_percent": {"Y 4d": 78, "Si 3p": 9, "S 3p": 7, "the rest": 6}, "states_at_the_fermi_level_per_eV_per_atom_of_its_element": {"Y 4d": 0.41, "Si 3p": 0.14, "S 3p": 0.054}}, "structure": {"cell": {"a": 4.006, "b": 5.639, "c": 12.016}, "sites": [["Y", "2a", 0, 0, 0], ["Y", "4i", 0, 0, 0.336], ["Si", "2d", 0.5, 0, 0.5], ["S", "4j", 0.5, 0, 0.1675]], "relaxed_in": "r²SCAN", "starting_structure": "a calculated one from the Materials Project"}, "ground_state": {"method": "r²SCAN", "program": "our DFT code", "energy_above_hull_meV_per_atom": 0, "magnetic_order": "none"}, "notes_on_the_results": {"notes": ["Part of Y 4d lies far down, among the s bands, which pull its lower mark down to −9.4 eV, and can pull its centre too, which comes out at −3.53 eV, so neither is given as a value.", "Within 1.5 eV of the Fermi level the density of states, per eV and atom and averaged over about 0.1 eV, is highest (0.66) at the upper end of that range. Within 1.5 eV of the Fermi level it is lowest (0.15) at −0.95 eV."]}, "run_times": {"this_property": ["Our DFT code, r²SCAN single point with density of states (6 atoms, 9×9×9 k-mesh, 17×17×17 k-mesh for the density of states): 19 s on 16 vCPUs (AMD EPYC)."]}}